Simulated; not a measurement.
{"material": "amorphous Si₈₅Ca₁₅ oxynitride with 52% N", "nominal_atomic_percent": {"Ca": 6.08, "N": 30.93, "O": 28.55, "Si": 34.44}, "how_its_cells_were_made": "The learned potential PET-MAD-S 1.6 cooled 6 melts of about 99 atoms (starting temperature 3700 to 4200 K) at 81 to 93 K/ps, with its pressure corrected to DFT's, to 45% of their starting temperature, and then to 300 K in a few ps. VASP, in r²SCAN+rVV10 without spin, then relaxed each glass's atoms and volume at 0 K. Springs kept the hot anions from pairing. So fast a quench leaves more disorder than a real glass has, and the composition may really crystallise or unmix.", "cell": "Number 2 of 6. One cell's values scatter about the glass's.", "atoms_in_the_cell": {"Ca": 6, "N": 30, "O": 27, "Si": 33}, "structure": {"method": "A learned potential's quench, last relaxed in r²SCAN+rVV10 by our DFT code.", "cubic_cell_side_angstrom": 10.53, "positions_angstrom": {"Ca": [[4.96, 9.85, 6.7], [8.71, 4.39, 5.17], [5.93, 4.25, 8.18], [5.44, 6.17, 4.82], [0.98, 0.05, 8.37], [9.72, 0.53, 1.03]], "N": [[7.98, 5.14, 0.52], [6.03, 6.2, 2.24], [9.45, 3.92, 8.93], [10.08, 2.34, 4.0], [1.17, 10.13, 2.7], [5.98, 1.95, 8.97], [0.2, 1.98, 6.91], [10.15, 9.14, 10.21], [5.94, 1.46, 1.42], [8.71, 5.77, 3.26], [4.82, 1.88, 6.29], [2.21, 1.53, 4.63], [4.91, 2.78, 3.92], [2.86, 4.01, 5.76], [3.37, 0.62, 8.43], [5.75, 9.12, 1.41], [7.48, 8.01, 9.71], [6.46, 4.36, 5.85], [3.82, 3.41, 8.37], [7.56, 10.43, 10.2], [1.55, 2.17, 1.91], [3.57, 0.25, 2.31], [10.21, 3.55, 1.21], [0.67, 1.96, 9.65], [3.12, 5.89, 8.36], [1.31, 8.23, 4.92], [10.07, 0.04, 5.14], [1.61, 7.04, 9.96], [5.11, 9.18, 9.15], [7.38, 9.9, 5.82]], "O": [[7.1, 3.66, 2.69], [7.61, 5.71, 8.41], [5.66, 10.52, 3.77], [9.14, 9.77, 7.89], [9.41, 8.06, 5.91], [0.69, 5.73, 5.18], [4.15, 8.23, 5.23], [9.69, 8.46, 3.39], [8.16, 0.16, 3.27], [0.91, 7.34, 7.39], [3.01, 8.15, 2.71], [3.1, 6.16, 4.25], [1.19, 4.23, 7.88], [7.61, 2.09, 5.03], [4.94, 3.95, 1.3], [8.13, 2.36, 0.2], [9.57, 5.79, 6.77], [2.69, 8.8, 8.22], [2.01, 4.24, 0.02], [10.48, 6.94, 1.43], [9.66, 6.59, 9.42], [1.41, 4.27, 3.36], [5.75, 5.94, 10.09], [2.71, 9.47, 0.21], [3.58, 6.09, 0.79], [8.06, 7.82, 1.66], [6.75, 8.21, 3.82]], "Si": [[6.79, 1.47, 10.32], [0.26, 2.95, 8.3], [0.59, 1.6, 5.37], [9.24, 5.5, 8.29], [8.65, 9.28, 9.45], [6.06, 2.82, 5.36], [2.02, 5.0, 4.65], [8.8, 1.21, 4.35], [0.18, 7.05, 6.0], [5.04, 5.53, 0.99], [0.08, 7.51, 10.43], [9.3, 7.16, 2.51], [3.58, 9.74, 9.3], [3.62, 2.51, 5.16], [8.94, 3.78, 0.06], [0.38, 9.3, 4.01], [2.79, 4.34, 7.55], [2.22, 1.02, 2.95], [2.88, 7.82, 4.34], [4.45, 1.89, 8.2], [6.31, 9.17, 10.24], [2.59, 5.67, 10.1], [0.39, 3.2, 2.71], [7.03, 9.78, 4.21], [7.35, 6.33, 9.9], [1.16, 2.92, 0.39], [2.15, 7.29, 8.37], [6.55, 7.86, 2.23], [5.65, 2.91, 2.35], [7.55, 5.17, 2.21], [2.61, 9.44, 1.83], [8.91, 9.54, 6.29], [5.25, 0.09, 2.18]]}}, "density": {"method": "The volume that VASP's r²SCAN+rVV10 gave after the learned potential's quench.", "known_error": "It was 4% from the measured density (root mean square) in 45 oxide glasses and dense films.", "g_per_cm3": 2.87}, "thermal_conductivity": {"method": "Calculated by the harmonic theory of Allen and Feldman, in r²SCAN+rVV10 without spin, by our plane-wave PAW DFT code. That relaxed the cell's atoms again at its volume, to 0.003 eV/Å, and found its force constants by perturbation theory, at 500 eV and Γ. They were interpolated to 4×4×4 wavevectors, with the long-ranged forces of the Born charges. A mode's diffusivity sums its couplings to the others by the heat flux, and we gave that sum's delta function a Gaussian's standard deviation of 1.6 meV, which is four spacings of the lower half of the modes. The modes have Bose–Einstein statistics, and the structure is frozen at every temperature. Anharmonicity, the long free paths of sound waves, any electrons' heat and a film's interfaces are left out.", "known_error": "It usually reads low, and it failed its check on films. For about 55 bulk oxide glasses at room temperature, it gave a median 0.8 of the measured value, and 0.65 to 1.1 for eight in ten. About a quarter of those were measured as diffusivities, which we multiplied by our own heat capacities. For 19 oxide and nitride films the median was 0.8 too, but that range was 0.5 to 1.6, and it predicted the changes between one laboratory's films no better than assuming none. In–Zn and In–Ga–Zn oxides read 0.45 to 0.75, and no oxide of Hf or Zr could be checked. Other temperatures are nearly unchecked, and the cold values can be much lower still, as Si₃N₄'s was at 100 K.", "at_300_k_w_per_m_k": 1.11, "along_x_y_and_z_at_300_k_w_per_m_k": [1.04, 1.16, 1.15], "by_temperature_w_per_m_k": {"100 K": 0.462, "150 K": 0.705, "200 K": 0.885, "250 K": 1.02, "300 K": 1.11, "400 K": 1.25, "500 K": 1.33, "600 K": 1.38}}, "dielectric_response": {"method": "Perturbation theory in r²SCAN+rVV10 by our DFT code, on a shifted 2×2×2 mesh, with the ions' part from the harmonic modes at Γ. One soft mode can dominate that part in a cell.", "known_error": "These weren't themselves checked against measurements. In 356 oxide cells both constants were a median 2% above those of a method in VASP, whose static constant erred by about 25% against measured oxides. That one was 1.6 to 1.8 times too high for five of nine films with much La or Zr, and only 0.4 to 0.6 of the four highest measured constants, those of Nb₂O₅, SrTa₂O₆, LaLuO₃ and a bismuth borate.", "electronic_dielectric_constant": 3.35, "static_dielectric_constant": 8.39, "mean_born_charges_e": {"Ca": 2.39, "N": -2.29, "O": -1.94, "Si": 3.24}}, "run_times": ["r²SCAN+rVV10 relaxation, perturbation theory with a field and Allen–Feldman sums in our DFT code (96 atoms): 369 s on 16 vCPUs (AMD EPYC)."]}